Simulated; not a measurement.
{"formula": "La4MgZn2", "space_group": "R-3m", "property": "orbital make-up of the electronic states", "method": {"name": "r²SCAN, with Löwdin's projections of the states", "program": "our DFT code", "known_error": "In our tests on 61 crystals, our DFT code and VASP agreed within 0.05 eV on a centre and 1 point on a share nine times in ten, but another choice of orbitals often changes a share by 10 to 60% of itself, and typically moves a centre by 0.1 eV, or by 0.3 for an early metal's d and 0.7 for a metal's p."}, "notes": ["Our DFT code projects the states on free atoms' orbitals, made orthogonal by Löwdin's method, and our own script averages over energy, so counts and shares are approximate.", "A shell's centre is the mean energy of the middle 80% of its filled states, over all its element's atoms, and its marks are the means around their 10% and 90% points. Its count includes its share of the bonds, so a formally empty shell has one too.", "In our tests against measurement (in arXiv:1505.05245 and arXiv:2007.11150), r²SCAN put the d states of Zn and Cd 1.6 to 3.2 eV too high.", "Energies are from the Fermi level, and states are counted down to −12 eV, or −17 for La 5d and Zn 3d. A shell may have gaps between its marks, so its centre is a mean and needn't be a level. Weight in a distant band can pull a mark far out, and the centre too.", "Densities of states are of both spins, and are converged to about 5%, except beside narrow peaks and in dips. Those at the Fermi level are averaged over about 0.1 eV, so beside a steep edge they take in its tail.", "The rest of the states lies in shells that aren't named, such as most elements' outer s, or in no orbital, as between the atoms. Most metals' empty p shells aren't projected on, so their neighbours' counts and shares take in part of that weight.", "The d shell of La is wide enough to take in part of the neighbours' states, so its weight in the filled states and at the Fermi level can be too high.", "The f shell of La is empty in the free atom, so its count is mixed in from other states, and its weight in the filled states and at the Fermi level depends much on the projection."], "caution": "The crystal's structure or ground state is in some doubt; see the notes after the results.", "values": {"filled_shells": {"La 5d": {"electrons_per_atom": 2.6, "centre_eV": -1.12, "lower_mark_eV": -3.6, "upper_mark_eV": -0.2}, "La 4f": {"electrons_per_atom": 0.1, "centre_eV": -0.64, "lower_mark_eV": -2.7, "upper_mark_eV": -0.1}, "Zn 3d": {"electrons_per_atom": 9.9, "centre_eV": -6.96, "lower_mark_eV": -7.0, "upper_mark_eV": -6.9}}, "states_at_the_fermi_level_per_eV_per_atom": 1.02, "mean_states_per_eV_per_atom_in_ranges_from_the_fermi_level": {"−1.5 to 0 eV": 0.97, "−0.3 to 0 eV": 1.18, "0 to 0.3 eV": 0.99, "0 to 1.5 eV": 1.09}, "shares_at_the_fermi_level_percent": {"La 5d": 76, "La 4f": 6, "Zn 3d": 1, "the rest": 17}, "states_at_the_fermi_level_per_eV_per_atom_of_its_element": {"La 5d": 1.35, "La 4f": 0.11, "Zn 3d": 0.019}}, "structure": {"cell": {"a": 5.306, "c": 25.51}, "sites": [["La", "6c", 0, 0, 0.1344], ["La", "6c", 0, 0, 0.3876], ["Mg", "3a", 0, 0, 0], ["Zn", "6c", 0, 0, 0.2604]], "relaxed_in": "r²SCAN", "starting_structure": "a calculated one from the Alexandria database"}, "ground_state": {"method": "r²SCAN", "program": "our DFT code", "energy_above_hull_meV_per_atom": 76, "magnetic_order": "ferromagnetic", "kind_of_order_is_decided_in_this_method": false}, "notes_on_the_results": {"notes": ["Within 1.5 eV of the Fermi level the density of states, per eV and atom and averaged over about 0.1 eV, is highest (2.01) at +1.35 eV. Within 1.5 eV of the Fermi level it is lowest (0.49) at −1.35 eV.", "The remaining notes are on the crystal's structure and ground state.", "The magnetic order is undecided, since the lowest states are too close to rank with confidence. DFT often gives a metal weak moments that the real one lacks, so this one's may not be real."]}, "run_times": {"this_property": ["Our DFT code, r²SCAN single point with density of states, 2 runs (7 atoms, 15×15×15 k-mesh for the density of states, spin-polarised): 54 s (8×8×8 k-mesh) and 83 s (12×12×12 k-mesh) on 16 vCPUs."]}}